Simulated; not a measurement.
{"formula": "KN3", "space_group": "I4/mcm", "property": "the electronic permittivity and Born charges in a chosen functional, on the same structure", "method": {"name": "the electrons' response, starting from the crystal as relaxed in r²SCAN", "program": "our DFT code", "settings": {"functional": "hse06"}, "run_in": "HSE06", "as_run": ["Our DFT code calculated the response to a field by perturbation theory in HSE06, on the structure from r²SCAN."], "by_quantity": ["birefringence: HSE06, on the structure from r²SCAN, of the electrons alone, at long wavelengths; in size", "electronic permittivity: HSE06, on the structure from r²SCAN", "refractive index: HSE06, on the structure from r²SCAN, of the electrons alone, at long wavelengths"], "in_general": "Perturbation theory in the chosen functional, with no U, gives the electrons' response to a uniform field, with local fields and exchange and correlation. The structure and magnetic order stay the ground state's, so a difference between functionals is the electrons' alone. Against about 20 crystals' measurements, the mean permittivity in PBEsol was typically 10% high, in r²SCAN 4% high and in HSE06 2% off, more at narrow gaps. Our DFT code, or in a repeat VASP, gives the permittivity and the Born charges, and our own scripts impose the crystal's symmetry and the charges' sum rule, and take square roots for the indices."}, "notes": ["Our DFT code calculated the response to a field by perturbation theory in HSE06, on the structure from r²SCAN."], "structure": {"cell": {"a": 6.101, "c": 7.015}, "sites": [["K", "4a", 0, 0, 0.25], ["N", "4d", 0, 0.5, 0], ["N", "8h", 0.1363, 0.6363, 0]], "relaxed_in": "r²SCAN", "starting_structure": "a measured one from the Crystallography Open Database"}, "values": {"electronic_permittivity_in_HSE06": 2.47, "refractive_index_in_HSE06": 1.57, "birefringence_in_HSE06": 0.227}, "notes_on_the_results": {"notes": ["Electronic permittivity ε∞, with the ions held: 2.70 in the plane of a and b and 2.00 along c, with a mean of 2.47. Well below the gap and above the vibrations, the mean gives a refractive index of 1.570, and the birefringence is 0.227, with the lower index for a field along c.", "Born charges in e, as means over directions: K +1.21, N1 +1.34 (principal values −0.06, 0.00 and +4.08), N2 −1.28 (principal values −2.65, −0.63 and −0.55)."]}, "run_times": {"this_calculation": ["Our DFT code, HSE06 single point (8 atoms, 16 k-points): 3 s on 16 vCPUs (AMD EPYC).", "Our DFT code, HSE06 DFPT permittivity and Born charges with their ground state (8 atoms, 16 k-points, 32-point k-mesh for the field's response in a reduced basis, 3×3×3 k-mesh for the exact exchange in that response): 5.4 min on 16 vCPUs (AMD EPYC).", "Together these used 87 vCPU-minutes."]}}